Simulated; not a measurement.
{"title": "Dissociative adsorption, on bare RuO₂(110): WF₆ dissociates at its bond to F", "sort": "dissociative adsorption", "process": "Steps of this sort occur in chemical vapour and atomic layer deposition. These molecules and this surface are one of many combinations that were calculated for comparison, and need not be a working process.", "equation": "WF₆ → WF₅* + F*", "notation": "A star marks what is bound to the surface.", "surface": "bare RuO₂(110)", "molecules": ["WF₆, tungsten hexafluoride"], "series": [{"series": "on several surfaces: WF₆ dissociates at its bond to F", "what_changes": "the surface", "here": "bare RuO₂(110)"}], "method": {"slab": "The slab was cut from the bulk crystal, with 3 trilayers. The lowest is held at the bulk's places. The cell has r²SCAN+rVV10's own lattice constants. For this record DFT relaxed all but the 36 held atoms of the slab's 108 (Ru₃₆O₇₂), in a periodic cell of 11.25 by 11.25 Å at 112° (1.18 nm²) that is 25 Å high.", "dft": "Plane-wave PAW DFT in our DFT code, with a cutoff of 570 eV (around which the plane waves fade out), a 3×3 mesh of k-points centred on Γ, Gaussian smearing of 0.2 eV and a dipole correction. Each gas is one molecule in a box, at the same cutoff. Structures were converged on r²SCAN+rVV10's own forces, to 0.03 eV/Å unless a doubt says otherwise, by our optimiser, in which a learned potential only chooses the next point. Each energy is then a single point with a search for lower electronic states, magnetic ones included. That search keeps the metal's magnetic order.", "search": "Paths were searched with the potential PET-MAD (PET-MAD-S 1.6, learned from r²SCAN without spin), with D3(BJ) added. From 10 choices of reacting atoms it relaxed 211 poses with the bonds half made, tried to climb from 33 of them to saddles, and drove the bonds from 20 other starts, and found 34 paths, repeats included. The choices were of these sorts: with the molecule's W brought to an O atom bonded to two Ru, and its F to a Ru atom bonded to five O; with the molecule's W brought to an O atom bonded to three Ru, and its F to a Ru atom bonded to five O; over one Ru atom; with the molecule's W brought to a Ru atom bonded to five O, and its F to a Ru atom bonded to five O; with only the ligand brought to a Ru atom bonded to five O. A second learned potential made 161 further searches for saddles and relaxed 200 poses of the adsorbed gas. 4 of the lowest paths were then tried in DFT. The record gives one that runs downhill from the gas if there is one, and otherwise the lowest, preferring those without side reactions. Each saddle has a negative curvature in DFT, and was followed down on both sides. A lower path, or another reaction altogether, may exist. Any barrier between the gas and the path's start wasn't searched for in DFT.", "zero_point_terms": "They are harmonic, from the vibrations of 16 atoms at and around the reacting bonds, with all the others held. Each is for r²SCAN+rVV10's own states, and needn't suit a method whose value is between others."}, "known_errors": ["This sort of step missed our check against measurements. Against 10 barriers from the gas to the dissociation of H₂, CH₄ and NH₃ on elemental metals, derived from experiments, r²SCAN+rVV10 was off by 0.34 eV on average (55% of their mean size), and too low in 9. Of 24 differences over 0.3 eV between those cases, r²SCAN+rVV10 had the right sign in 24, and was off by 0.26 eV (35%) on average. Most of the references are for a rigid face, where ours relaxes. That of H₂ on Ru is on the way in from the gas, where ours is a later saddle. No precursor was checked.", "In 97 random steps of this kind, searched with one potential, a second search with twice the tries found a path more than 0.1 eV lower, or one with no barrier, in 16, where barriers averaged 0.9 eV. Three slower ones hadn't ended, and neither search can find a mechanism that wasn't among its routes.", "On our structures, mostly of non-metals, VASP's single points repeated 133 of r²SCAN+rVV10's barriers to 0.008 eV on average (1% of their mean size), and 159 reaction energies to 0.012 eV (1%). A finer k-mesh moved such values by under 0.01 eV on average (under 1%), and by 0.17 eV at most.", "Energies are electronic ones, extrapolated to no smearing, with no zero-point, thermal or entropy terms and no spin–orbit coupling. They hold for this slab and coverage, and the slab's size wasn't varied for this case."], "reacting_bonds": {"site_and_mechanism": "with the molecule's W brought to an O atom bonded to two Ru, and its F to a Ru atom bonded to five O", "bonds_to_break": ["W109–F111"], "pairs_that_the_search_drew_together": ["W109–O106", "F111–Ru82"]}, "outcome": "One saddle was found on the path.", "values": [{"quantity": "barrier", "definition": "The energy of the saddle less that of the path's start.", "eV": {"r²SCAN+rVV10": 0.06, "rev-vdW-DF2": 0.04, "RPBE": -0.07}, "agreement": "The slab's 2 methods with dispersion span 0.02 eV. RPBE, without dispersion, has the opposite sign to r²SCAN+rVV10.", "zero_point_term_to_add_eV": {"r²SCAN+rVV10": -0.02}}, {"quantity": "saddle's energy from the gas", "definition": "The energy of the saddle less that of the reactants apart. It's negative where the saddle lies below the gas's level.", "eV": {"r²SCAN+rVV10": -1.44, "rev-vdW-DF2": -1.04, "RPBE": 0.13}, "zero_point_term_to_add_eV": {"r²SCAN+rVV10": 0.05}}, {"quantity": "reverse barrier", "definition": "The energy of the saddle less that of the path's end.", "eV": {"r²SCAN+rVV10": 0.45, "rev-vdW-DF2": 0.5, "RPBE": 0.67}, "agreement": "The slab's 2 methods with dispersion span 0.05 eV, or 11% of r²SCAN+rVV10's value.", "zero_point_term_to_add_eV": {"r²SCAN+rVV10": 0.03}}, {"quantity": "largest rise", "definition": "Each method's own largest rise from one state to a later one, between the reactants and the products, among the states that it calculated. In r²SCAN+rVV10 it's from the path's start to the saddle.", "eV": {"r²SCAN+rVV10": 0.06, "rev-vdW-DF2": 0.04, "RPBE": 0.21}, "agreement": "The slab's 2 methods with dispersion span 0.02 eV.", "zero_point_term_to_add_eV": {"r²SCAN+rVV10": -0.02}}, {"quantity": "adsorption energy", "definition": "The energy of the path's start less that of the reactants apart. It's negative where the gas binds, before it reacts. Only places near the reacting sites were searched.", "eV": {"r²SCAN+rVV10": -1.49, "rev-vdW-DF2": -1.08, "RPBE": 0.21}, "zero_point_term_to_add_eV": {"r²SCAN+rVV10": 0.07}}, {"quantity": "reaction energy", "definition": "The energy of the path's end less that of the reactants apart. It's negative where the step releases energy. The product is the minimum in which this path ends, and may not be the lowest.", "eV": {"r²SCAN+rVV10": -1.89, "rev-vdW-DF2": -1.54, "RPBE": -0.54}, "zero_point_term_to_add_eV": {"r²SCAN+rVV10": 0.02}}, {"quantity": "reaction energy to the lowest product found", "definition": "The same equation's energy, to the lowest product of a separate search over sites and conformers, which a learned potential proposed and DFT relaxed. No path to that product was calculated. This case's series take this value. Its route or site, before it relaxed: with the molecule's W brought to an O atom bonded to two Ru, and its F to a Ru atom bonded to five O. In it Ru82 is bonded to F110, O70, O99, O102, O94 and O92; O106 is bonded to W109, Ru86 and Ru88; W109 is bonded to F112, O106, F113, F114, F111 and F115; F110 is bonded to Ru82.", "eV": {"r²SCAN+rVV10": -2.29, "rev-vdW-DF2": -1.88, "RPBE": -0.69}}], "rate_constants": {"about": "log₁₀ of rates in s⁻¹ over one saddle at one site, by harmonic transition-state theory. Each takes its method's energies, and r²SCAN+rVV10's quantum vibrations of the atoms that the zero-point terms cover, with those under 50 cm⁻¹ raised to that. The spread is that of the methods with dispersion. It isn't the whole error, since tunnelling, other paths, anharmonic motion and the other atoms' entropy are left out. None is given where a barrier is too low for the theory, or from a molecule that the method binds by under 3kT. They haven't been checked against measurements, and aren't rates of growth or etching.", "tables": [{"of": "Backwards from the path's end over the saddle.", "rates": [{"celsius": 100, "log10_per_second": {"r²SCAN+rVV10": 5.3, "rev-vdW-DF2": 4.7, "RPBE": 2.3}, "spread_in_decades": 0.6}, {"celsius": 200, "log10_per_second": {"r²SCAN+rVV10": 6.6, "rev-vdW-DF2": 6.1, "RPBE": 4.2}, "spread_in_decades": 0.5}, {"celsius": 300, "log10_per_second": {"r²SCAN+rVV10": 7.4, "rev-vdW-DF2": 7.0, "RPBE": 5.5}, "spread_in_decades": 0.4}, {"celsius": 400, "log10_per_second": {"r²SCAN+rVV10": 8.0, "rev-vdW-DF2": 7.7, "RPBE": 6.4}, "spread_in_decades": 0.3}]}]}, "notes": ["In rev-vdW-DF2 the atoms' moments differ much from r²SCAN+rVV10's in the surface before the step, the path's start, the saddle and the path's end.", "In RPBE the atoms' moments differ much from r²SCAN+rVV10's in the surface before the step, the path's start, the saddle and the path's end."], "states": {"about": "All of these are r²SCAN+rVV10's, unless a key names another method. An atom's number is its place in the cell, and a bonded neighbour is any atom within about 1.3 times the sum of the covalent radii, which at a saddle can be a mere contact. Energies count from the surface before the step, with any arriving gas far away. An imaginary wavenumber is from DFT's curvature along a direction that the optimiser's model gave, so its size is a lower limit. Atoms' moments are Hirshfeld's. Where a molecule has no bound empty level, its LUMO is a state of its box. A d band's centre is taken from 10 eV below the Fermi level to 5 eV above. The dipole is the whole cell's, and is positive where its positive end is on top.", "in_order": [{"state": "the surface before the step", "is": "a minimum", "bonded_neighbours_Å": {"Ru82": "O70 1.85, O99 1.97, O94 1.97, O92 1.97, O102 1.97", "O106": "Ru88 1.91, Ru86 1.91"}, "bader_charges_e": {"Ru82": 1.73, "O106": -0.82}, "moments_muB": {"cell": 10.12, "Ru82": -0.88, "O106": 0.41}, "work_function_eV": 5.67, "d_band_centres_from_the_fermi_level_eV": {"Ru82": -1.42}, "cell's_moment_by_method_muB": {"r²SCAN+rVV10": 10.1, "rev-vdW-DF2": 6.4, "RPBE": 7.6}, "dipole_e_Å": 0.07}, {"state": "the arriving gas", "is": "a molecule of WF₆", "lengths_Å": {"W109–F111": 1.84}, "bonded_neighbours_Å": {"W109": "F115 1.84, F114 1.84, F113 1.84, F110 1.84, F111 1.84, F112 1.84", "F111": "W109 1.84"}, "bader_charges_e": {"W109": 3.51, "F111": -0.58}, "homo_lumo_gap_eV": {"r²SCAN+rVV10": 5.94}}, {"state": "the path's start", "is": "a minimum", "energy_eV": -1.49, "lengths_Å": {"W109–F111": 2.2, "W109–O106": 1.95, "F111–Ru82": 1.99}, "bonded_neighbours_Å": {"Ru82": "O70 1.90, O102 1.98, O99 1.98, O92 1.98, O94 1.98, F111 1.99", "O106": "W109 1.95, Ru86 2.07, Ru88 2.08", "W109": "F110 1.85, F114 1.85, F115 1.87, F112 1.87, F113 1.88, F111 2.20, O106 1.95", "F111": "Ru82 1.99, W109 2.20"}, "bader_charges_e": {"Ru82": 1.9, "O106": -1.07, "W109": 3.42, "F111": -0.67, "sum over the atoms from the gas": -0.23}, "moments_muB": {"cell": 9.28, "Ru82": -1.01, "O106": 0.05, "W109": 0.01, "F111": -0.04}, "work_function_eV": 6.83, "dipole_e_Å": -0.68}, {"state": "the saddle", "is": "a saddle", "energy_eV": -1.44, "lengths_Å": {"W109–F111": 2.55, "W109–O106": 1.89, "F111–Ru82": 1.93}, "imaginary_wavenumber_per_cm": 52, "bonded_neighbours_Å": {"Ru82": "O70 1.92, O102 1.98, O99 1.98, O92 1.99, O94 1.99, F111 1.93", "O106": "W109 1.89, Ru86 2.09, Ru88 2.10", "W109": "F110 1.84, F114 1.86, F112 1.86, F113 1.86, F115 1.87, O106 1.89", "F111": "Ru82 1.93"}, "bader_charges_e": {"Ru82": 1.94, "O106": -1.08, "W109": 3.42, "F111": -0.64, "sum over the atoms from the gas": -0.22}, "moments_muB": {"cell": 9.22, "Ru82": -1.11, "O106": 0.03, "W109": 0.01, "F111": -0.08}, "work_function_eV": 6.79, "dipole_e_Å": -0.65}, {"state": "the path's end", "is": "a minimum", "energy_eV": -1.89, "lengths_Å": {"W109–F111": 3.83, "W109–O106": 1.86, "F111–Ru82": 1.87}, "bonded_neighbours_Å": {"Ru82": "F111 1.87, O70 1.94, O99 1.98, O102 1.98, O92 1.99, O94 1.99", "O106": "W109 1.86, Ru86 2.11, Ru88 2.11", "W109": "F113 1.84, F112 1.84, F110 1.86, F114 1.87, F115 1.87, O106 1.86", "F111": "Ru82 1.87"}, "bader_charges_e": {"Ru82": 1.97, "O106": -1.07, "W109": 3.43, "F111": -0.58, "sum over the atoms from the gas": -0.2}, "moments_muB": {"cell": 9.19, "Ru82": -1.19, "O106": 0.02, "W109": 0.02, "F111": -0.14}, "work_function_eV": 6.59, "dipole_e_Å": -0.52}]}, "structures": {"about": "Positions in Å of the reacting groups and the atoms that hold them, with the vacuum along +z. The slab is periodic in its plane, so two bonded atoms may be printed a cell apart. The minima and saddles are r²SCAN+rVV10's.", "the path's start": "O70 1.76 2.60 11.59; Ru82 1.80 2.66 13.48; Ru86 2.23 6.12 13.60; Ru88 4.87 4.34 13.59; O92 1.16 4.54 13.48; O94 3.78 2.77 13.48; O99 2.40 0.78 13.61; O102 -0.17 2.52 13.61; O106 3.44 5.06 14.92; W109 3.13 4.25 16.66; F110 2.38 3.12 17.92; F111 1.89 2.87 15.46; F112 1.45 5.02 16.37; F113 4.11 2.69 16.25; F114 3.05 5.49 18.03; F115 4.90 4.79 16.90", "the saddle": "O70 1.77 2.60 11.60; Ru82 1.79 2.64 13.52; Ru86 2.22 6.12 13.59; Ru88 4.87 4.33 13.59; O92 1.17 4.53 13.51; O94 3.77 2.76 13.51; O99 2.40 0.76 13.60; O102 -0.19 2.51 13.60; O106 3.46 5.11 14.93; W109 3.18 4.52 16.71; F110 2.56 3.60 18.18; F111 1.84 2.74 15.45; F112 1.39 4.94 16.38; F113 4.08 2.92 16.34; F114 3.02 6.14 17.60; F115 4.94 4.96 17.14", "the path's end": "O70 1.77 2.61 11.62; Ru82 1.78 2.62 13.56; Ru86 2.21 6.13 13.57; Ru88 4.87 4.32 13.57; O92 1.16 4.52 13.57; O94 3.77 2.75 13.57; O99 2.39 0.74 13.60; O102 -0.20 2.49 13.60; O106 3.58 5.28 14.93; W109 3.83 5.67 16.73; F110 4.11 6.10 18.51; F111 1.82 2.68 15.43; F112 2.04 5.43 17.08; F113 4.28 3.93 17.10; F114 3.51 7.49 16.39; F115 5.63 6.06 16.40"}, "notes_on_the_results": {"doubts": ["This slab's lowest state is magnetic in r²SCAN+rVV10, and more weakly so in RPBE, which wasn't checked against a measurement."]}, "run_times": ["search for the step's paths with the learned potential PET-MAD and D3(BJ) (115 atoms): 5,181 s on 16 vCPUs (AMD EPYC).", "first guesses at the step's saddles with the learned potential PET-MAD and D3(BJ) (115 atoms): 466 s on 16 vCPUs (AMD EPYC).", "searches for saddles and their ends with a learned potential, and not DFT, 3 runs (115 atoms): 39 to 259 s each on one shared H100.", "turning groups about their bonds, with no energies: 4 s on 4 vCPUs (Intel Xeon).", "relaxations with a learned potential, and not DFT, 2 runs (115 atoms): 26 to 66 s each on one shared H100.", "checks of the proposed structures with the learned potential PET-MAD and D3(BJ), 2 runs (115 atoms): 22 to 166 s each on 8 vCPUs (AMD EPYC, Intel Xeon).", "r²SCAN+rVV10 relaxation in our DFT code, with the learned potential PET-MAD choosing the steps, 7 runs (108 to 115 atoms): 639 to 1,772 s each on 32 vCPUs (AMD EPYC, Intel Xeon).", "r²SCAN+rVV10 single point in our DFT code, with a search for lower electronic states, 10 runs (108 to 115 atoms): 358 to 954 s each on 32 vCPUs (AMD EPYC, Intel Xeon).", "r²SCAN+rVV10 relaxation of a molecule in our DFT code, with the learned potential PET-MAD choosing the steps (7 atoms): 19 s on 8 vCPUs (AMD EPYC).", "r²SCAN+rVV10 single point of a molecule in our DFT code, with a search for lower electronic states (7 atoms): 31 s on 8 vCPUs (AMD EPYC).", "r²SCAN+rVV10 search for saddles and their ends in our DFT code, with the learned potential PET-MAD choosing the steps (115 atoms): 18,571 s on 32 vCPUs (AMD EPYC).", "search for the lowest product with the learned potential PET-MAD and D3(BJ) (115 atoms): 398 s on 16 vCPUs (AMD EPYC).", "rev-vdW-DF2 single point in our DFT code, with a search for lower electronic states, 2 runs (108 to 115 atoms): 268 to 277 s each on 32 vCPUs (AMD EPYC).", "RPBE single point in our DFT code, with a search for lower electronic states, 2 runs (108 to 115 atoms): 263 to 599 s each on 32 vCPUs (AMD EPYC, Intel Xeon).", "rev-vdW-DF2 single point of a molecule in our DFT code, with a search for lower electronic states (7 atoms): 14 s on 8 vCPUs (AMD EPYC).", "RPBE single point of a molecule in our DFT code, with a search for lower electronic states (7 atoms): 11 s on 8 vCPUs (AMD EPYC).", "rev-vdW-DF2 single points on 3 structures in our DFT code, with a search for lower electronic states (115 atoms): 1,662 s on 32 vCPUs (AMD EPYC 9755).", "RPBE single points on 3 structures in our DFT code, with a search for lower electronic states (115 atoms): 1,108 s on 32 vCPUs (AMD EPYC 9755).", "r²SCAN+rVV10 force constants by finite differences in our DFT code, 4 runs (108 to 115 atoms): 2,208 to 8,836 s each on 32 vCPUs (AMD EPYC, AMD EPYC 9755, Intel Xeon).", "r²SCAN+rVV10 force constants by finite differences in our DFT code (7 atoms): 131 s on 8 vCPUs (AMD EPYC)."]}